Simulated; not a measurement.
{"formula": "Mg2InAlF8", "space_group": "C2/m", "property": "band gap", "method": {"name": "HSE06, without phonons or spin–orbit coupling, but for the values that name the coupling", "program": "dft"}, "notes": ["Coordinates of k are in the reciprocal axes of the conventional cell."], "structure": {"cell": {"a": 7.945, "b": 6.017, "c": 7.184, "beta": 107.89}, "sites": [["Mg", "4i", 0.4496, 0, 0.7713], ["In", "2a", 0, 0, 0], ["Al", "2c", 0, 0, 0.5], ["F", "4i", 0.2336, 0, 0.5572], ["F", "4i", 0.3432, 0, 0.9851], ["F", "8j", 0.017, 0.2181, 0.6835]], "relaxed_in": "r²SCAN", "starting_structure": "a calculated one from the Alexandria database"}, "values": {"band_gap_eV": 4.65, "gap_type": "indirect", "valence_top_at": "zone-boundary point k = (0.5, 0.5, −0.5)", "conduction_bottom_at": "zone-boundary point k = (0.5, 0.5, 0)", "least_direct_gap_eV": 4.85, "least_direct_gap_at": "zone-boundary point k = (0.5, 0.5, 0)", "band_gap_with_spin_orbit_eV": 4.62}, "ground_state": {"method": "r²SCAN", "program": "dft", "energy_above_hull_meV_per_atom": 121, "band_gap_eV": 3.95, "magnetic_order": "none"}, "notes_on_the_results": {"notes": ["The gap with spin–orbit coupling is HSE06's, less the 0.03 eV that the coupling takes from the gap in r²SCAN on this structure."], "on_the_method": {"known_error": "In our tests on ten ionic halides to which it gave 4 to 6 eV, HSE06 was 1.1 to 2.6 eV narrower than the measured band gap."}}, "run_times": {"this_property": ["HSE06 single point with band energies (12 atoms, 45 k-points, bands at 5 k-points): 14 s on 16 vCPUs (AMD EPYC).", "r²SCAN+SOC single point with band energies (12 atoms, 75 k-points, with a search for the band edges over many further k-points): 9 s on 16 vCPUs (AMD EPYC).", "Together these used 6.1 vCPU-minutes.", "Of these, the runs added for a study of the band edges with spin–orbit coupling (methods run: r²SCAN+SOC) used 2.4 vCPU-minutes.", "A calculation may also rest on runs that weren't added for it."]}}